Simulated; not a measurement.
{"formula": "CrNbMoO6", "space_group": "C2/c", "property": "effective masses", "method": {"name": "r²SCAN+U without spin–orbit coupling or phonons, as the bare bands' conductivity masses, averaged over each edge's carriers at 300 K", "program": "The DFT code and BoltzTraP2 26.3.1", "known_error": "We have no test on magnets, whose masses depend strongly on the functional and the U."}, "notes": ["A carrier's mass is the harmonic mean over directions.", "The distance to the next band is the least at one k-point, among the states within 0.1 eV of the edge.", "A density-of-states mass is that of one band with both spins which would hold as many carriers.", "The moments are held in their order, which a real crystal may have lost at 300 K. Another order, even of nearly the same energy, can halve or double a heavy mass.", "These masses can depend strongly on the U, and with the same U two codes differed by a quarter in one of our tests. Real carriers in such a crystal may hop as small polarons, which are left out.", "Coordinates of k are in the reciprocal axes of the conventional cell.", "The remaining notes are on the crystal's structure and ground state.", "The gap in r²SCAN+U may be too narrow, but a U on Mo or W can also open a gap in a crystal that is really a metal.", "r²SCAN+U can choose the wrong magnetic order, or give one to a crystal that really has none.", "With a U, an order of the d orbitals can distort a crystal far more than it really does."], "caution": "The crystal's structure or ground state is in some doubt; see the notes after the results.", "structure": {"cell": {"a": 5.061, "b": 8.661, "c": 8.996, "beta": 91.12}, "sites": [["Cr", "4e", 0, 0.3322, 0.25], ["Nb", "4e", 0, 0.6622, 0.25], ["Mo", "4a", 0, 0, 0], ["O", "8f", 0.1603, 0.4975, 0.6308], ["O", "8f", 0.1623, 0.1644, 0.6323], ["O", "8f", 0.1636, 0.1686, 0.1294]], "relaxed_in": "r²SCAN+U (U = 1 eV on Cr and 2.7 eV on Mo)", "starting_structure": "a calculated one from the Alexandria database"}, "values": {"electron_mass_mₑ": 2.5, "electron_masses_by_direction_mₑ": {"at 15° from the normal to the ab plane": 1.3, "along b": 4.1, "at 15° from a": 5.7}, "electron_density_of_states_mass_mₑ": 2.1, "effective_density_of_conduction_states_at_300_K_per_cm3": 7.7e+19, "conduction_bottom_at": "Γ", "distance_to_the_next_conduction_band_of_its_spin_eV": 0.27, "distance_to_the_conduction_bottom_of_the_other_spin_eV": 0.7, "hole_mass_mₑ": 2.2, "hole_masses_by_direction_mₑ": {"at 12° from c": 1.4, "along b": 1.8, "at 12° from the normal to the bc plane": 11}, "hole_density_of_states_mass_mₑ": 2.2, "effective_density_of_valence_states_at_300_K_per_cm3": 8.2e+19, "valence_top_at": "zone-boundary point k = (0, 1, 0)", "distance_to_the_next_valence_band_of_its_spin_eV": 0.08, "distance_to_the_valence_top_of_the_other_spin_eV": 1.7}, "ground_state": {"method": "r²SCAN+U", "program": "dft", "energy_above_hull_meV_per_atom": 68, "magnetic_order": "ferromagnetic"}, "notes_on_the_results": {"notes": ["The remaining notes are on the crystal's structure and ground state.", "The crystal's relaxation began in space group P-31c with 18 atoms in the primitive cell, and didn't keep that symmetry.", "The gap depends on the magnetic order: on the k-points of the final runs in r²SCAN+U, an order with opposed spins at +2.7 meV per Cr or Mo atom has a gap about 0.4 eV wider than the given order's."]}, "run_times": {"this_property": ["r²SCAN+U single point with band energies, 5 runs (18 atoms, 180 k-points, spin-polarised): from 20 s (bands at 78 k-points) to 51 s (bands at 320 k-points) on 16 vCPUs (AMD EPYC), summing to 3.5 min.", "BoltzTraP2, band interpolation and Boltzmann transport (18 atoms, 5 bands, 591 irreducible k-points): 9 s on 4 vCPUs (AMD EPYC).", "Together these used 56 vCPU-minutes."]}}